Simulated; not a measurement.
{"formula": "GaSe", "space_group": "P-6m2", "property": "Seebeck coefficient against doping and temperature", "of": {"carriers": "electrons"}, "method": {"name": "Boltzmann equation at a constant relaxation time, on r²SCAN's bands with spin–orbit coupling and without rVV10", "program": "The DFT code and BoltzTraP2 26.3.1", "known_error": "In our only tests with gaps over 1 eV in r²SCAN, on three oxides and TiCoSb, whose gaps reach 2.2 eV, it fell short of all 14 measured coefficients, typically by a third. Our checks add no k-points between the lines that a note describes, so a value can occasionally be off by several times what they show, above all where many bands cross near an edge, as in a supercell."}, "notes": ["Each mass is that of one parabolic band with as many electrons and the same conductivity or Seebeck coefficient.", "The values without an axis are for grains of all orientations side by side.", "While one sign of carrier conducts, the coefficient depends on how the relaxation time changes with energy, and not on its length. The second set of values has scattering in proportion to the density of states, which in doped crystals missed measurements by more, nearly always falling short, and sometimes had the wrong sign.", "The highest power factor is sought among the dopings of 10¹⁷ to 10²¹ per cm³ that give the coefficient the carriers' own sign, and leave the Fermi level within 0.5 eV of the gap.", "Doping only moves the Fermi level in the static crystal's bands, which is crude at 10²¹ per cm³. Phonon drag and polarons are left out, and whether the crystal can be so doped or so heated isn't calculated.", "The remaining notes are on the crystal's structure and ground state.", "The gap in r²SCAN+rVV10 is typically 20 to 30% too narrow, by our tests."], "values": {"net_doping_per_cm3": [1e+18, 1e+19, 1e+20, 1e+21], "seebeck_coefficient_microvolt_per_K": {"300 K": [-445, -284, -153, -48], "600 K": [-618, -422, -240, -89], "900 K": [-685, -488, -295, -126]}, "seebeck_coefficient_with_scattering_by_density_of_states_microvolt_per_K": {"300 K": [-257, -82, -13, -31], "600 K": [-424, -232, -85, -50], "900 K": [-524, -328, -156, -66]}, "seebeck_coefficient_by_axis_microvolt_per_K": {"a": {"300 K": [-451, -290, -156, -49], "600 K": [-623, -427, -244, -94], "900 K": [-691, -494, -301, -131]}, "c": {"300 K": [-430, -270, -146, -43], "600 K": [-602, -406, -225, -72], "900 K": [-664, -466, -274, -100]}}, "conductivity_over_relaxation_time_1e18_per_ohm_m_s": {"300 K": [0.1, 0.94, 7.6, 61], "600 K": [0.074, 0.73, 6.9, 59], "900 K": [0.065, 0.65, 6.4, 56]}, "conductivity_over_relaxation_time_by_axis_1e18_per_ohm_m_s": {"a": {"300 K": [0.11, 1.0, 8.5, 72], "600 K": [0.084, 0.84, 8.0, 71], "900 K": [0.076, 0.76, 7.5, 68]}, "c": {"300 K": [0.086, 0.75, 5.6, 38], "600 K": [0.054, 0.53, 4.9, 35], "900 K": [0.044, 0.43, 4.2, 32]}}, "undoped_seebeck_coefficient_microvolt_per_K": {"600 K": -125, "900 K": -94}, "undoped_seebeck_coefficient_with_scattering_by_density_of_states_microvolt_per_K": {"600 K": -233, "900 K": 106}, "undoped_seebeck_coefficient_by_axis_microvolt_per_K": {"a": {"600 K": -954, "900 K": -664}, "c": {"600 K": 676, "900 K": 496}}, "undoped_conductivity_over_relaxation_time_1e18_per_ohm_m_s": {"600 K": 5e-06, "900 K": 0.0011}, "undoped_conductivity_over_relaxation_time_by_axis_1e18_per_ohm_m_s": {"a": {"600 K": 3.7e-06, "900 K": 0.00085}, "c": {"600 K": 7.7e-06, "900 K": 0.0016}}, "undoped_carriers_of_each_sign_per_cm3": {"600 K": 36000000000000.0, "900 K": 8800000000000000.0}, "fermi_level_above_the_conduction_band_bottom_eV": {"300 K": [-0.04, 0.03, 0.11, 0.28], "600 K": [-0.19, -0.07, 0.06, 0.27], "900 K": [-0.37, -0.19, 0.0, 0.25]}, "conductivity_mass_in_electron_masses": {"300 K": [0.27, 0.3, 0.37, 0.46], "600 K": [0.38, 0.38, 0.41, 0.48], "900 K": [0.43, 0.43, 0.44, 0.5]}, "seebeck_mass_in_electron_masses": {"300 K": [0.69, 0.9, 1.4, 1.6], "600 K": [1.3, 1.3, 1.5, 1.6], "900 K": [1.5, 1.5, 1.5, 1.6]}, "highest_power_factor_over_relaxation_time_1e10_W_per_m_K2_s": {"300 K": 19, "600 K": 53, "900 K": 90}, "doping_at_that_power_factor_per_cm3": {"300 K": 2e+20, "600 K": 4e+20, "900 K": 7e+20}, "seebeck_coefficient_at_that_power_factor_microvolt_per_K": {"300 K": -112, "600 K": -136, "900 K": -145}, "gap_of_these_bands_eV": 1.44}, "structure": {"cell": {"a": 3.755, "c": 16.06}, "sites": [["Ga", "2g", 0, 0, 0.0757], ["Ga", "2h", "1/3", "2/3", 0.4243], ["Se", "2g", 0, 0, 0.3523], ["Se", "2i", "2/3", "1/3", 0.1478]], "relaxed_in": "r²SCAN+rVV10", "starting_structure": "a measured one from the Crystallography Open Database"}, "ground_state": {"method": "r²SCAN+rVV10", "program": "dft", "energy_above_hull_meV_per_atom": 0, "magnetic_order": "none"}, "notes_on_the_results": {"notes": ["The bands have a gap of 1.44 eV, against a gap of 1.46 eV without spin–orbit coupling.", "The sums count the calculated bands' states within 1.2 eV of the band edges, with BoltzTraP2's limit on the Fermi function's argument (fd._FD_XMAX) set to 60. For the second set, our script finds the mean squared velocity at each energy in bins of 0.005 meV, on up to eight randomly shifted k-meshes.", "BoltzTraP2 interpolated the bands from 235 k-points that symmetry leaves distinct, and misses further points near the edges by about 2 meV. The crystal's lattice planes lie up to 16.1 Å apart, so each k-point near a band edge was put on a line of 12 across the zone, at right angles to those planes. As a check, the sums were repeated with lines of half as many, and with a Fourier series that is smoother from one line to the next, each time with other random shifts. That changes the given tables of Seebeck coefficients and conductivities by 4% or less, with a coefficient's size taken as at least 86 μV/K and at most 500.", "The undoped values hang on the gap, and the coefficient above all on the assumption that electrons and holes have the same relaxation time. At 900 K the two sets disagree even in its sign, so the bands alone don't settle it. At 600 and 900 K they hold only for a perfect crystal, since a real one's defects can outnumber so few carriers. At 300 K so few carriers cross the gap that they aren't given."]}, "run_times": {"this_property": ["r²SCAN single point, 2 runs (8 atoms): 8 s (72 k-points) and 13 s (300 k-points) on 4 vCPUs (AMD EPYC).", "r²SCAN single point with band energies, 2 runs (8 atoms, 72 k-points): 10 s (bands at 3 k-points) and 17 s (bands at 56 k-points) on 4 vCPUs (AMD EPYC).", "r²SCAN+SOC single point with band energies, 3 runs (8 atoms, 72 k-points): from 17 s (bands at 28 k-points) to 29 s (bands at 78 k-points) on 16 vCPUs, summing to 63 s.", "r²SCAN+SOC single point with band energies (8 atoms, 72 k-points, bands at 138 k-points): 4.2 min on 4 vCPUs (Intel Xeon).", "BoltzTraP2, band interpolation and Boltzmann transport, 3 runs (8 atoms, 14 bands): from 25 s (235 irreducible k-points) to 34 s (181 irreducible k-points) on 4 vCPUs (AMD EPYC), summing to 87 s.", "Together these used 42 vCPU-minutes."]}}